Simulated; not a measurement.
{"formula": "RaSr2CoO5", "space_group": "I4/mcm", "property": "refractive index and optical absorption", "method": {"name": "r²SCAN+U by independent particles, moved to HSE06's gap, without excitons, local fields, phonons or spin–orbit coupling", "program": "dft", "known_error": "We have no test on magnets, and in our tests on 54 other crystals with direct gaps over 1.2 eV, it missed the refractive index measured below the gap by 3% on average."}, "notes": ["HSE06 can hold up moments and open a false gap in a compound that is really a metal, as many with one d electron or a mixed valence are.", "The onsets share the error of HSE06's gap. In our tests on 44 magnetic insulators of 3d metals, HSE06 missed the measured gap, mostly an edge of absorption, by 0.7 eV on average, and was usually too wide.", "The remaining notes are on the crystal's structure and ground state.", "One compound that might be among its lowest competing phases, Ra₈Co₇O₂₁ (structure by analogy, space group Fdd2, with 72 atoms in its primitive cell), went uncalculated, so the energy above the hull may be too low.", "Nearly all the compounds of Ra from which the hull is built are copies of like elements' compounds, so a missing competing phase is likelier than usual.", "In our tests on oxides, the gap in r²SCAN with a U missed measured ones by 0.5 eV on average, and was about as often too wide as too narrow.", "r²SCAN+U can choose the wrong magnetic order, or give one to a crystal that really has none."], "caution": "Some of these results are doubtful; see the notes after them.", "values": {"refractive_index_at_long_wavelengths": 2.17, "electronic_permittivity": 4.7, "refractive_index_at_589_nm": 2.36, "refractive_index_at_589_nm_by_polarisation": {"across c": 2.33, "along c": 2.52}, "birefringence_at_long_wavelengths": 0.207, "birefringence_at_589_nm": 0.194, "abbe_number": null, "onset_of_direct_absorption_at_1_per_μm_eV": 1.64, "onset_above_band_gap_eV": 0.09, "onset_of_direct_absorption_at_10_per_μm_eV": 1.7, "direct_absorption_at_589_nm_per_μm": 14, "efficiency_of_an_ideal_solar_cell_0.5_μm_thick_by_direct_absorption_percent": 28.1}, "structure": {"cell": {"a": 7.063, "c": 11.398}, "sites": [["Ra", "4a", 0, 0, 0.25], ["Sr", "8h", 0.1782, 0.6782, 0], ["Co", "4b", 0, 0.5, 0.25], ["O", "4c", 0, 0, 0], ["O", "16l", 0.1374, 0.6374, 0.3515]], "relaxed_in": "r²SCAN+U (U = 2.3 eV on Co)", "starting_structure": "a guess, made by putting other elements into another crystal's structure, with its cell estimated from like compounds, by learned potentials and a fit to DFT's volumes"}, "ground_state": {"method": "r²SCAN+U", "program": "dft", "energy_above_hull_meV_per_atom": 0, "magnetic_order": "antiferromagnetic"}, "notes_on_the_results": {"notes": ["Every transition is moved up by 1.07 eV, which makes the least direct gap 1.55 eV, as in HSE06. That is also its band gap.", "The transition across r²SCAN+U's least direct gap is forbidden or nearly so: its Kane energy 2|p|²/m is under 0.01 eV. No transition at that point up to 3.0 eV higher has a mean Kane energy of 1 eV.", "Some polarisation reaches 1 per μm at 1.63 eV, and at 1.77 eV all of them do, a spread of 0.15 eV. By axis, it is first reached at 1.77 eV across c and 1.63 eV along c.", "Up to 9 eV, the mean ε₂, smoothed by 0.1 eV, has 6 peaks, of which the lowest in energy and the most prominent are 1.8 at 1.8 eV, 2.1 at 2.1 eV, 3.0 at 3.7 eV and 2.9 at 7.2 eV.", "Light of 589 nm lies above the direct gap, so the index there is the real part of a complex one, which we haven't tested and which can change fast with the wavelength. The mean index doesn't rise from 656 nm to 486, where it is 2.24 and 2.09, so it has no Abbe number.", "Sunlight (AM1.5G) offers 27.3 mA/cm² above the band gap of 1.55 eV, of which a film 500 nm thick on a mirror, with no reflection at its front, absorbs 24.5. With only the radiative loss of a perfect absorber with that gap, a film's efficiency would be 28.1%. That is as uncertain as the absorption near the edge.", "The shift exceeds the gap that it corrects, so the strength of the absorption near the edge is uncertain. Where that absorption is strong, the index is uncertain too, even at long wavelengths. In a magnet one shift for all transitions is crude, and those within an ion's own shell, which colour many such crystals, are missing."]}, "run_times": {"this_property": ["HSE06 single point (36 atoms, 8 k-points, spin-polarised): 37 s on 32 vCPUs (Intel Xeon).", "r²SCAN+U single point with independent-particle optics, 2 runs (36 atoms, 64 k-points, spin-polarised): 88 s (1 k-point for the optics, 122 empty bands) and 51 min (197 empty bands, k·p interpolation between the k-points) on 16 vCPUs (Intel Xeon).", "Together these used 14 vCPU-hours."]}}